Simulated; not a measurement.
{"formula": "InAl2P3", "space_group": "Cc", "property": "surface energy and band edges", "of": {"face": "(0 0 1)", "terminations": ["2 P, with P at 0.15 Å beneath it as cut", "InAl2, with P at 0.71 Å beneath it as cut"]}, "method": {"name": "r²SCAN on a slab", "program": "dft"}, "notes": ["The cut breaks 4.9 Al–P (2.38 to 2.39 Å) and 2.4 In–P (2.53 Å) bonds per nm², for the two new faces together.", "The slab's two sides differ, so its energy and stress are their means, and any pair of numbers is in the order of the terminations.", "The slab is bare and stoichiometric. A learned potential (PET-OMat) chose its cut.", "The remaining notes are on the crystal's structure and ground state.", "The gap in r²SCAN is typically 20 to 30% too narrow, by our tests."], "caution": "Some of these results are doubtful; see the notes after them.", "structure": {"cell": {"a": 6.87, "b": 11.917, "c": 6.865, "beta": 109.34}, "sites": [["In", "4a", 0, 0.0863, 0], ["Al", "4a", 0.0002, 0.4172, 1], ["Al", "4a", 0.0007, 0.2535, 0.5006], ["P", "4a", 0.1067, 0.4179, 0.3672], ["P", "4a", 0.1331, 0.2609, 0.869], ["P", "4a", 0.137, 0.093, 0.3906]], "relaxed_in": "r²SCAN", "starting_structure": "a calculated one from the Alexandria database", "slab": {"atoms": 36, "thickness_A": 19.4, "surface_cell": {"a": 6.87, "b": 6.88, "gamma": 60.0}}}, "values": {"mean_surface_energy_J_per_m2": null, "ionisation_energy_eV": null, "electron_affinity_eV": null}, "ground_state": {"method": "r²SCAN", "program": "dft", "energy_above_hull_meV_per_atom": 3, "magnetic_order": "none"}, "notes_on_the_results": {"notes": ["As cut, the slab has an electric field inside, from a polar cut or from charge that passes between its sides, and it wasn't relaxed. Another termination of this face needn't have one. Such a field tilts a slab's levels, and makes its energy depend on its thickness. So its figures are unreliable, and none is given as a value."], "on_the_method": {"known_error": "None applies, since it gives no value."}}, "run_times": {"this_property": ["The learned potential PET-OMat, first guess at the structure, which DFT may not use (12 atoms): 7 s on 4 vCPUs (Intel Xeon).", "The learned potential PET-OMat, screening and relaxations of candidate slabs, 5 runs (at most 128 atoms): from 31 s (1 face) to 5.4 min (14 faces) on 16 vCPUs (AMD EPYC), summing to 9.3 min.", "r²SCAN relaxation in a fixed cell (24 atoms, 9 k-points, cell with vacuum, 5 steps): 23 s on 4 vCPUs (AMD EPYC 9R45).", "r²SCAN relaxation in a fixed cell, 2 runs (cell with vacuum, 5 steps): 21 s (36 atoms, 9 k-points) and 65 s (108 atoms, 4 k-points) on 16 vCPUs (AMD EPYC).", "r²SCAN relaxation in a fixed cell (72 atoms, 4 k-points, cell with vacuum, 5 steps): 4 s on one H100 GPU.", "r²SCAN single point, 10 runs: from 7 s (12 atoms, 36 k-points) to 90 s (72 atoms, 4 k-points, cell with vacuum) on 4 vCPUs, summing to 3.9 min.", "r²SCAN single point, 17 runs: from 14 s (36 atoms, 9 k-points, cell with vacuum) to 2.2 min (72 atoms, 32 k-points, cell with vacuum) on 16 vCPUs (AMD EPYC), summing to 14 min.", "r²SCAN single point with band energies, 2 runs (cell with vacuum): 38 s (36 atoms, 9 k-points, bands at 20 k-points) and 1.8 min (108 atoms, 4 k-points, bands at 12 k-points) on 16 vCPUs (AMD EPYC).", "r²SCAN single point with band energies, 2 runs (12 atoms, bands at 1 k-point): 8 s (36 k-points) and 8 s (3×3×3 k-mesh) on 4 vCPUs (AMD EPYC).", "HSE06 single point (12 atoms, 36 k-points): 14 s on 16 vCPUs (AMD EPYC).", "HSE06 single point, 2 runs (4 k-points, cell with vacuum): 99 s (24 atoms) and 50 min (72 atoms) on 16 vCPUs (AMD EPYC).", "Together these used 21 vCPU-hours and 4 s of an H100.", "These runs were for 8 cuts of its faces together."]}}